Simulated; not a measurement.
{"formula": "Pr6Ti2O6S7", "space_group": "P2_1/m", "property": "electric field gradients and quadrupole couplings", "method": {"name": "r²SCAN", "program": "our DFT code", "known_error": "In our tests on 74 crystals, 83 quadrupole couplings of various elements lay typically 10% from the measured ones, and within 25% four times in five, though small ones can be far off."}, "notes": ["The gradients are for atoms at rest. Vzz is the tensor's principal value of largest size. A coupling is the size of eQVzz/h, for the isotope's tabulated quadrupole moment Q (Stone, IAEA, INDC(NDS)-0833, 2021). A site's number counts its element's sites in the structure's order.", "Any hyperfine field from the 4f moments of Pr is left out.", "The remaining notes are on the crystal's structure and ground state.", "Pr is calculated as trivalent, with its 4f electrons held in the core, so their moment and levels are left out. Its PAW file is pslibrary's, regenerated with an added f projector that was set by agreement with VASP.", "Pr's filled 4f level can really lie above the anions' bands, and narrow the gap greatly.", "The gap in r²SCAN is typically 20 to 30% too narrow, by our tests."], "caution": "Some of these results are doubtful; see the notes after them.", "structure": {"cell": {"a": 12.104, "b": 3.923, "c": 16.677, "beta": 97.68}, "sites": [["Pr", "2e", 0.0244, 0.25, 0.2085], ["Pr", "2e", 0.094, 0.25, 0.6189], ["Pr", "2e", 0.4367, 0.25, 0.6087], ["Pr", "2e", 0.4762, 0.25, 0.8757], ["Pr", "2e", 0.7813, 0.25, 0.6254], ["Pr", "2e", 0.8213, 0.25, 0.9733], ["Ti", "2e", 0.2948, 0.25, 0.1862], ["Ti", "2e", 0.7221, 0.25, 0.2654], ["O", "2e", 0.1669, 0.25, 0.1141], ["O", "2e", 0.226, 0.25, 0.2753], ["O", "2e", 0.2943, 0.25, 0.7166], ["O", "2e", 0.6829, 0.25, 0.8299], ["O", "2e", 0.8705, 0.25, 0.2894], ["O", "2e", 0.953, 0.25, 0.7143], ["S", "2e", 0.0528, 0.25, 0.9201], ["S", "2e", 0.0787, 0.25, 0.4404], ["S", "2e", 0.3835, 0.25, 0.0367], ["S", "2e", 0.4003, 0.25, 0.4324], ["S", "2e", 0.5016, 0.25, 0.2548], ["S", "2e", 0.7029, 0.25, 0.1271], ["S", "2e", 0.7332, 0.25, 0.4286]], "relaxed_in": "r²SCAN", "starting_structure": "a measured one from the Crystallography Open Database"}, "values": {"sites": {"Pr1": {"Vzz_1e21_V_per_m2": null}, "Pr2": {"Vzz_1e21_V_per_m2": null}, "Pr3": {"Vzz_1e21_V_per_m2": null}, "Pr4": {"Vzz_1e21_V_per_m2": null}, "Pr5": {"Vzz_1e21_V_per_m2": null}, "Pr6": {"Vzz_1e21_V_per_m2": null}, "Ti1": {"Vzz_1e21_V_per_m2": -1.37, "asymmetry": 0.94, "Vzz_axis": "along b (towards a neighbouring O)", "isotope": "49Ti", "quadrupole_coupling_size_MHz": 8.19, "highest_NQR_line_MHz": 1.59}, "Ti2": {"Vzz_1e21_V_per_m2": 4.28, "asymmetry": 0.15, "Vzz_axis": "at 78° to its shortest bond (to O)", "isotope": "49Ti", "quadrupole_coupling_size_MHz": 25.6, "highest_NQR_line_MHz": 5.47}, "O1": {"Vzz_1e21_V_per_m2": -0.6, "asymmetry": 0.2, "isotope": "17O", "quadrupole_coupling_size_MHz": 0.372, "highest_NQR_line_MHz": 0.111}, "O2": {"Vzz_1e21_V_per_m2": -0.56, "asymmetry": 0.51, "isotope": "17O", "quadrupole_coupling_size_MHz": 0.348, "highest_NQR_line_MHz": 0.1}, "O3": {"Vzz_1e21_V_per_m2": 2.4, "asymmetry": 0.41, "isotope": "17O", "quadrupole_coupling_size_MHz": 1.49, "highest_NQR_line_MHz": 0.432}, "O4": {"Vzz_1e21_V_per_m2": 2.62, "asymmetry": 0.25, "isotope": "17O", "quadrupole_coupling_size_MHz": 1.62, "highest_NQR_line_MHz": 0.48}, "O5": {"Vzz_1e21_V_per_m2": 0.56, "asymmetry": 0.89, "isotope": "17O", "quadrupole_coupling_size_MHz": 0.344, "highest_NQR_line_MHz": 0.093}, "O6": {"Vzz_1e21_V_per_m2": -1.97, "asymmetry": 0.38, "isotope": "17O", "quadrupole_coupling_size_MHz": 1.22, "highest_NQR_line_MHz": 0.356}, "S1": {"Vzz_1e21_V_per_m2": -1.42, "asymmetry": 0.82, "isotope": "33S", "quadrupole_coupling_size_MHz": 2.39, "highest_NQR_line_MHz": 1.32}, "S2": {"Vzz_1e21_V_per_m2": -2.11, "asymmetry": 0.11, "isotope": "33S", "quadrupole_coupling_size_MHz": 3.53, "highest_NQR_line_MHz": 1.77}, "S3": {"Vzz_1e21_V_per_m2": -1.56, "asymmetry": 0.45, "isotope": "33S", "quadrupole_coupling_size_MHz": 2.62, "highest_NQR_line_MHz": 1.36}, "S4": {"Vzz_1e21_V_per_m2": -2.63, "asymmetry": 0.02, "isotope": "33S", "quadrupole_coupling_size_MHz": 4.42, "highest_NQR_line_MHz": 2.21}, "S5": {"Vzz_1e21_V_per_m2": 3.82, "asymmetry": 0.02, "isotope": "33S", "quadrupole_coupling_size_MHz": 6.41, "highest_NQR_line_MHz": 3.2}, "S6": {"Vzz_1e21_V_per_m2": 0.99, "asymmetry": 0.94, "isotope": "33S", "quadrupole_coupling_size_MHz": 1.66, "highest_NQR_line_MHz": 0.945}, "S7": {"Vzz_1e21_V_per_m2": 2.56, "asymmetry": 0.69, "isotope": "33S", "quadrupole_coupling_size_MHz": 4.29, "highest_NQR_line_MHz": 2.31}}}, "ground_state": {"method": "r²SCAN", "program": "our DFT code", "energy_above_hull_meV_per_atom": 2, "magnetic_order_without_4f_moments": "none"}, "notes_on_the_results": {"notes": ["In 10²¹ V/m², Vzz comes out as +13.1 (asymmetry 0.10) at Pr1, +3.68 (asymmetry 0.94) at Pr2, +5.24 (asymmetry 0.72) at Pr3, +6.74 (asymmetry 0.02) at Pr4, +14.1 (asymmetry 0.39) at Pr5 and +8.58 (asymmetry 0.69) at Pr6. That isn't given as a value, since the 4f electrons are frozen as a round shell, which leaves out their own gradient.", "Where the asymmetry is near 1, Vzz's sign and axis say little."]}, "run_times": {"this_property": ["Our DFT code, r²SCAN single point with electric field gradients (42 atoms, 48 k-points): 37 s on 16 vCPUs (AMD EPYC)."]}}